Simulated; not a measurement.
{"material": "amorphous Ti₀.₈Mg₀.₂O₁.₅₄N₀.₁₇ on 4H-SiC", "family": "amorphous insulators on GaN and silicon carbide", "design": {"channel": "4H-SiC", "host": "Ti", "guest": "Mg", "share": 0.2, "nitrogen": 0.1}, "what": "one periodic stack of amorphous Ti₀.₈Mg₀.₂O₁.₅₄N₀.₁₇ and 4H-SiC(0001), with two interfaces", "formula": "Mg8Ti32C120H24N8O72Si120", "method": "Quenched from the melt with the learned potential PET-MAD, and partly relaxed in r²SCAN with the channel's inner planes held. The barriers use this stack's line-up, HSE06 edges for the channel, and dielectric-dependent PBE0 edges for the vibrating glass. The channel is two mirrored halves, whose backs are capped with hydrogen and face each other across a gap.", "check_against_measurements": {"summary": "Barriers for holes were compared with 18 photoemission values from three groups, mostly of simple oxides on GaN. A change of insulator within one group's values was 0.63 eV off, against 1.03 eV for predicting no change, but among the metal oxides alone it was hardly better than predicting no change. Barriers for electrons failed the same check (1.6 eV off, no better than no change), and oxynitrides, the interface's own dipole and the other properties are unchecked.", "properties": {"barrier for holes": {"bar": "missed, with an error in a change of 0.63 eV, where 0.5 was allowed and predicting no change gives 1.03", "least_change_taken_as_resolved": "0.65 eV"}}, "failed": {"barrier for electrons": "an error in a change of 1.63 eV, against a bar of 0.50 and 1.60 for predicting no change"}}, "known_limit": "Against 12 measured cases on GaN and SiC, ten of this method's conduction edges were within about 0.8 eV, as often high as low. MgO's was about 3 eV too low, and that of an oxide of Al and Ti 1.5 eV too high. So a change in the barrier for electrons between insulators was no better than predicting none.", "caveats": ["By our own rule, a cell is partly crystallised if its cations' strongest Bragg peak is over half a perfect crystal's. Glassy ones have 0.15 to 0.4 of it, and some lie between.", "The hybrid's gaps of these glasses can miss those of real films by about 2 eV either way. Silica's is 9.9 eV against a measured 8.9 (Afanas'ev and Stesmans, 2000), and MgO's barriers on GaN are 2.3 eV for holes and 0.1 for electrons, against a measured 1.2 and 2.8 (Supardan and colleagues, 2019)."], "quench_ps": 13.8, "partly_crystallised": false, "strongest_bragg_peak_of_the_cations": 0.211, "barriers_ev": {"electrons": -0.663, "holes": 1.629}, "r2scan_gap_at_one_k_point_ev": 1.505, "largest_force_left_ev_angstrom": 0.085, "structure_from_learned_potential": {"lattice_angstrom": [[9.228, 5.328, 0.0], [-9.228, 5.328, 0.0], [0.0, 0.0, 45.376]], "sites_fractional": [["Si", 0.997, 0.5006, 0.6028], ["Si", 0.1652, 0.8373, 0.6041], ["Si", 0.9984, 0.0039, 0.6048], ["Si", 0.1623, 0.3314, 0.6048], ["Si", 0.3286, 0.6687, 0.6052], ["Si", 0.339, 0.1699, 0.6059], ["Si", 0.5006, 0.4985, 0.6053], ["Si", 0.6616, 0.8297, 0.6043], ["Si", 0.5014, 0.9979, 0.6048], ["Si", 0.6672, 0.3379, 0.6027], ["Si", 0.8319, 0.6701, 0.6038], ["Si", 0.8308, 0.1718, 0.6039], ["C", 0.1647, 0.6686, 0.5903], ["C", 0.3354, 0.0018, 0.591], ["C", 0.1683, 0.1677, 0.5911], ["C", 0.3317, 0.5006, 0.5927], ["C", 0.4969, 0.8306, 0.59], ["C", 0.4996, 0.335, 0.5899], ["C", 0.6637, 0.6658, 0.59], ["C", 0.8297, 0.0014, 0.5915], ["C", 0.6646, 0.1682, 0.5903], ["C", 0.8329, 0.5038, 0.5893], ["C", 0.9983, 0.8374, 0.5904], ["C", 0.999, 0.3342, 0.5895], ["Si", 0.1667, 0.6673, 0.5486], ["Si", 0.3339, 0.0006, 0.5491], ["Si", 0.1672, 0.1667, 0.5491], ["Si", 0.3332, 0.5002, 0.5494], ["Si", 0.4991, 0.8325, 0.5486], ["Si", 0.4996, 0.3336, 0.5485], ["Si", 0.6658, 0.6662, 0.5486], ["Si", 0.8326, 0.0001, 0.549], ["Si", 0.666, 0.1666, 0.5485], ["Si", 0.8332, 0.5009, 0.5481], ["Si", 0.9997, 0.8343, 0.5487], ["Si", 0.9999, 0.3332, 0.5483], ["C", 0.1667, 0.5, 0.5347], ["C", 0.3333, 0.8333, 0.5347], ["C", 0.1667, 1.0, 0.5347], ["C", 0.3333, 0.3333, 0.5347], ["C", 0.5, 0.6667, 0.5347], ["C", 0.5, 0.1667, 0.5347], ["C", 0.6667, 0.5, 0.5347], ["C", 0.8333, 0.8333, 0.5347], ["C", 0.6667, 1.0, 0.5347], ["C", 0.8333, 0.3333, 0.5347], ["C", 0.0, 0.6667, 0.5347], ["C", 0.0, 0.1667, 0.5347], ["Si", 0.1667, 0.5, 0.493], ["Si", 0.3333, 0.8333, 0.493], ["Si", 0.1667, 1.0, 0.493], ["Si", 0.3333, 0.3333, 0.493], ["Si", 0.5, 0.6667, 0.493], ["Si", 0.5, 0.1667, 0.493], ["Si", 0.6667, 0.5, 0.493], ["Si", 0.8333, 0.8333, 0.493], ["Si", 0.6667, 1.0, 0.493], ["Si", 0.8333, 0.3333, 0.493], ["Si", 0.0, 0.6667, 0.493], ["Si", 0.0, 0.1667, 0.493], ["C", 0.1667, 0.6667, 0.4791], ["C", 0.3333, 0.0, 0.4791], ["C", 0.1667, 0.1667, 0.4791], ["C", 0.3333, 0.5, 0.4791], ["C", 0.5, 0.8333, 0.4791], ["C", 0.5, 0.3333, 0.4791], ["C", 0.6667, 0.6667, 0.4791], ["C", 0.8333, 0.0, 0.4791], ["C", 0.6667, 0.1667, 0.4791], ["C", 0.8333, 0.5, 0.4791], ["C", 0.0, 0.8333, 0.4791], ["C", 0.0, 0.3333, 0.4791], ["Si", 0.1667, 0.6667, 0.4375], ["Si", 0.3333, 0.0, 0.4375], ["Si", 0.1667, 0.1667, 0.4375], ["Si", 0.3333, 0.5, 0.4375], ["Si", 0.5, 0.8333, 0.4375], ["Si", 0.5, 0.3333, 0.4375], ["Si", 0.6667, 0.6667, 0.4375], ["Si", 0.8333, 0.0, 0.4375], ["Si", 0.6667, 0.1667, 0.4375], ["Si", 0.8333, 0.5, 0.4375], ["Si", 0.0, 0.8333, 0.4375], ["Si", 0.0, 0.3333, 0.4375], ["C", 1.0, 0.5, 0.4237], ["C", 0.1667, 0.8333, 0.4237], ["C", 0.0, 0.0, 0.4237], ["C", 0.1667, 0.3333, 0.4237], ["C", 0.3333, 0.6667, 0.4237], ["C", 0.3333, 0.1667, 0.4237], ["C", 0.5, 0.5, 0.4237], ["C", 0.6667, 0.8333, 0.4237], ["C", 0.5, 1.0, 0.4237], ["C", 0.6667, 0.3333, 0.4237], ["C", 0.8333, 0.6667, 0.4237], ["C", 0.8333, 0.1667, 0.4237], ["Si", 1.0, 0.5, 0.382], ["Si", 0.1667, 0.8333, 0.382], ["Si", 0.0, 0.0, 0.382], ["Si", 0.1667, 0.3333, 0.382], ["Si", 0.3333, 0.6667, 0.382], ["Si", 0.3333, 0.1667, 0.382], ["Si", 0.5, 0.5, 0.382], ["Si", 0.6667, 0.8333, 0.382], ["Si", 0.5, 1.0, 0.382], ["Si", 0.6667, 0.3333, 0.382], ["Si", 0.8333, 0.6667, 0.382], ["Si", 0.8333, 0.1667, 0.382], ["C", 0.1667, 0.6667, 0.3681], ["C", 0.3333, 0.0, 0.3681], ["C", 0.1667, 0.1667, 0.3681], ["C", 0.3333, 0.5, 0.3681], ["C", 0.5, 0.8333, 0.3681], ["C", 0.5, 0.3333, 0.3681], ["C", 0.6667, 0.6667, 0.3681], ["C", 0.8333, 0.0, 0.3681], ["C", 0.6667, 0.1667, 0.3681], ["C", 0.8333, 0.5, 0.3681], ["C", 0.0, 0.8333, 0.3681], ["C", 0.0, 0.3333, 0.3681], ["H", 0.1667, 0.6667, 0.3445], ["H", 0.3333, 0.0, 0.3445], ["H", 0.1667, 0.1667, 0.3445], ["H", 0.3333, 0.5, 0.3445], ["H", 0.5, 0.8333, 0.3445], ["H", 0.5, 0.3333, 0.3445], ["H", 0.6667, 0.6667, 0.3445], ["H", 0.8333, 0.0, 0.3445], ["H", 0.6667, 0.1667, 0.3445], ["H", 0.8333, 0.5, 0.3445], ["H", 0.0, 0.8333, 0.3445], ["H", 0.0, 0.3333, 0.3445], ["Si", 0.9983, 0.5041, 0.9997], ["Si", 0.1634, 0.8367, 0.0004], ["Si", 0.0018, 0.0044, 0.0003], ["Si", 0.1681, 0.3353, 0.0003], ["Si", 0.3268, 0.6704, 0.9996], ["Si", 0.3359, 0.1712, 0.9993], ["Si", 0.4998, 0.5061, 0.0015], ["Si", 0.6647, 0.834, 0.0008], ["Si", 0.5027, 0.0019, 0.0019], ["Si", 0.6693, 0.3355, 0.9993], ["Si", 0.8304, 0.6756, 0.9979], ["Si", 0.8361, 0.1716, 0.9981], ["C", 0.1628, 0.6694, 0.0142], ["C", 0.3337, 0.0034, 0.0132], ["C", 0.1694, 0.1689, 0.0142], ["C", 0.3318, 0.5049, 0.0139], ["C", 0.4974, 0.8331, 0.0146], ["C", 0.5016, 0.3368, 0.0134], ["C", 0.6657, 0.6696, 0.0148], ["C", 0.8331, 0.0034, 0.013], ["C", 0.6697, 0.1698, 0.0141], ["C", 0.8323, 0.5056, 0.0125], ["C", 0.9982, 0.8365, 0.014], ["C", 0.0007, 0.3375, 0.0133], ["Si", 0.1658, 0.6667, 0.0556], ["Si", 0.333, 0.0008, 0.0553], ["Si", 0.1674, 0.1669, 0.0555], ["Si", 0.333, 0.5012, 0.0554], ["Si", 0.4994, 0.8327, 0.0557], ["Si", 0.5003, 0.3337, 0.0553], ["Si", 0.6669, 0.6672, 0.0558], ["Si", 0.8333, 0.0009, 0.055], ["Si", 0.6679, 0.1674, 0.0554], ["Si", 0.8332, 0.5013, 0.0548], ["Si", 0.9993, 0.8335, 0.0553], ["Si", 0.9999, 0.334, 0.0551], ["C", 0.1667, 0.5, 0.0692], ["C", 0.3333, 0.8333, 0.0692], ["C", 0.1667, 1.0, 0.0692], ["C", 0.3333, 0.3333, 0.0692], ["C", 0.5, 0.6667, 0.0692], ["C", 0.5, 0.1667, 0.0692], ["C", 0.6667, 0.5, 0.0692], ["C", 0.8333, 0.8333, 0.0692], ["C", 0.6667, 1.0, 0.0692], ["C", 0.8333, 0.3333, 0.0692], ["C", 0.0, 0.6667, 0.0692], ["C", 0.0, 0.1667, 0.0692], ["Si", 0.1667, 0.5, 0.111], ["Si", 0.3333, 0.8333, 0.111], ["Si", 0.1667, 1.0, 0.111], ["Si", 0.3333, 0.3333, 0.111], ["Si", 0.5, 0.6667, 0.111], ["Si", 0.5, 0.1667, 0.111], ["Si", 0.6667, 0.5, 0.111], ["Si", 0.8333, 0.8333, 0.111], ["Si", 0.6667, 1.0, 0.111], ["Si", 0.8333, 0.3333, 0.111], ["Si", 0.0, 0.6667, 0.111], ["Si", 0.0, 0.1667, 0.111], ["C", 0.1667, 0.6667, 0.1249], ["C", 0.3333, 0.0, 0.1249], ["C", 0.1667, 0.1667, 0.1249], ["C", 0.3333, 0.5, 0.1249], ["C", 0.5, 0.8333, 0.1249], ["C", 0.5, 0.3333, 0.1249], ["C", 0.6667, 0.6667, 0.1249], ["C", 0.8333, 0.0, 0.1249], ["C", 0.6667, 0.1667, 0.1249], ["C", 0.8333, 0.5, 0.1249], ["C", 0.0, 0.8333, 0.1249], ["C", 0.0, 0.3333, 0.1249], ["Si", 0.1667, 0.6667, 0.1665], ["Si", 0.3333, 0.0, 0.1665], ["Si", 0.1667, 0.1667, 0.1665], ["Si", 0.3333, 0.5, 0.1665], ["Si", 0.5, 0.8333, 0.1665], ["Si", 0.5, 0.3333, 0.1665], ["Si", 0.6667, 0.6667, 0.1665], ["Si", 0.8333, 0.0, 0.1665], ["Si", 0.6667, 0.1667, 0.1665], ["Si", 0.8333, 0.5, 0.1665], ["Si", 0.0, 0.8333, 0.1665], ["Si", 0.0, 0.3333, 0.1665], ["C", 1.0, 0.5, 0.1802], ["C", 0.1667, 0.8333, 0.1802], ["C", 0.0, 0.0, 0.1802], ["C", 0.1667, 0.3333, 0.1802], ["C", 0.3333, 0.6667, 0.1802], ["C", 0.3333, 0.1667, 0.1802], ["C", 0.5, 0.5, 0.1802], ["C", 0.6667, 0.8333, 0.1802], ["C", 0.5, 1.0, 0.1802], ["C", 0.6667, 0.3333, 0.1802], ["C", 0.8333, 0.6667, 0.1802], ["C", 0.8333, 0.1667, 0.1802], ["Si", 1.0, 0.5, 0.222], ["Si", 0.1667, 0.8333, 0.222], ["Si", 0.0, 0.0, 0.222], ["Si", 0.1667, 0.3333, 0.222], ["Si", 0.3333, 0.6667, 0.222], ["Si", 0.3333, 0.1667, 0.222], ["Si", 0.5, 0.5, 0.222], ["Si", 0.6667, 0.8333, 0.222], ["Si", 0.5, 1.0, 0.222], ["Si", 0.6667, 0.3333, 0.222], ["Si", 0.8333, 0.6667, 0.222], ["Si", 0.8333, 0.1667, 0.222], ["C", 0.1667, 0.6667, 0.2359], ["C", 0.3333, 0.0, 0.2359], ["C", 0.1667, 0.1667, 0.2359], ["C", 0.3333, 0.5, 0.2359], ["C", 0.5, 0.8333, 0.2359], ["C", 0.5, 0.3333, 0.2359], ["C", 0.6667, 0.6667, 0.2359], ["C", 0.8333, 0.0, 0.2359], ["C", 0.6667, 0.1667, 0.2359], ["C", 0.8333, 0.5, 0.2359], ["C", 0.0, 0.8333, 0.2359], ["C", 0.0, 0.3333, 0.2359], ["H", 0.1667, 0.6667, 0.2594], ["H", 0.3333, 0.0, 0.2594], ["H", 0.1667, 0.1667, 0.2594], ["H", 0.3333, 0.5, 0.2594], ["H", 0.5, 0.8333, 0.2594], ["H", 0.5, 0.3333, 0.2594], ["H", 0.6667, 0.6667, 0.2594], ["H", 0.8333, 0.0, 0.2594], ["H", 0.6667, 0.1667, 0.2594], ["H", 0.8333, 0.5, 0.2594], ["H", 0.0, 0.8333, 0.2594], ["H", 0.0, 0.3333, 0.2594], ["O", 0.8376, 0.1923, 0.6404], ["O", 0.4548, 0.8939, 0.6954], ["O", 0.5452, 0.6999, 0.6907], ["Ti", 0.6754, 0.6564, 0.6653], ["O", 0.1572, 0.7917, 0.8091], ["N", 0.9668, 0.0247, 0.9104], ["Ti", 0.0611, 0.4653, 0.7167], ["Ti", 0.1384, 0.6758, 0.9409], ["O", 0.7488, 0.8833, 0.7415], ["Ti", 0.5018, 0.3101, 0.6688], ["Ti", 0.9117, 0.0454, 0.7232], ["N", 0.8165, 0.6994, 0.961], ["Ti", 0.8266, 0.3373, 0.9318], ["Ti", 0.2342, 0.2496, 0.7259], ["N", 0.309, 0.6898, 0.9616], ["O", 0.1197, 0.3039, 0.7914], ["O", 0.6834, 0.5672, 0.7446], ["Ti", 0.1416, 0.2984, 0.8306], ["Ti", 0.8225, 0.3606, 0.6663], ["Ti", 0.4596, 0.0641, 0.7719], ["N", 0.3597, 0.18, 0.6437], ["O", 0.863, 0.3978, 0.7991], ["O", 0.8999, 0.1616, 0.7513], ["Mg", 0.8776, 0.9696, 0.8676], ["O", 0.9543, 0.8335, 0.8552], ["Ti", 0.6436, 0.3779, 0.8884], ["O", 0.5092, 0.9977, 0.966], ["N", 0.9988, 0.7092, 0.7427], ["O", 0.6447, 0.8078, 0.6407], ["O", 0.2309, 0.2969, 0.91], ["O", 0.7968, 0.742, 0.9069], ["Ti", 0.1896, 0.5983, 0.8671], ["O", 0.8197, 0.7629, 0.6994], ["Mg", 0.6289, 0.0717, 0.7051], ["O", 0.4496, 0.2636, 0.8757], ["O", 0.0004, 0.0215, 0.6415], ["O", 0.6462, 0.5036, 0.6885], ["O", 0.3251, 0.3293, 0.838], ["O", 0.0108, 0.0143, 0.9645], ["O", 0.1906, 0.4005, 0.727], ["O", 0.1604, 0.5904, 0.7659], ["O", 0.518, 0.9796, 0.6402], ["O", 0.4591, 0.8973, 0.7935], ["O", 0.674, 0.3194, 0.9636], ["O", 0.0811, 0.1413, 0.6947], ["Ti", 0.909, 0.6712, 0.8824], ["Ti", 0.5568, 0.4153, 0.7688], ["Mg", 0.381, 0.4175, 0.8798], ["O", 0.1492, 0.8887, 0.696], ["O", 0.9027, 0.4289, 0.7418], ["O", 0.6515, 0.2306, 0.911], ["Ti", 0.9906, 0.5761, 0.7717], ["O", 0.77, 0.9903, 0.7956], ["Mg", 0.169, 0.0096, 0.6625], ["O", 0.6587, 0.2538, 0.6884], ["O", 0.853, 0.1892, 0.9622], ["O", 0.0517, 0.7765, 0.9131], ["O", 0.3195, 0.6822, 0.6422], ["O", 0.8362, 0.4921, 0.9094], ["O", 0.0926, 0.1013, 0.7483], ["O", 0.5454, 0.4605, 0.9138], ["Ti", 0.6152, 0.6968, 0.7284], ["Ti", 0.9606, 0.8678, 0.9333], ["O", 0.1365, 0.3134, 0.6409], ["O", 0.496, 0.5103, 0.9652], ["Ti", 0.9712, 0.0978, 0.7868], ["O", 0.6674, 0.3043, 0.8485], ["O", 0.5331, 0.7182, 0.9169], ["O", 0.3556, 0.1851, 0.962], ["O", 0.9875, 0.4982, 0.6385], ["Mg", 0.7818, 0.2528, 0.7644], ["O", 0.1569, 0.6032, 0.9054], ["Ti", 0.3392, 0.8966, 0.8223], ["O", 0.9911, 0.1193, 0.8338], ["Ti", 0.6526, 0.6459, 0.9351], ["O", 0.5158, 0.4922, 0.6419], ["N", 0.3982, 0.092, 0.8138], ["O", 0.0057, 0.9492, 0.7942], ["Ti", 0.8055, 0.4727, 0.8289], ["N", 0.1823, 0.3222, 0.9633], ["O", 0.1575, 0.8404, 0.6397], ["Mg", 0.289, 0.5038, 0.7648], ["O", 0.8706, 0.6371, 0.8015], ["O", 0.9483, 0.2956, 0.9129], ["O", 0.3775, 0.2597, 0.7021], ["O", 0.9824, 0.5907, 0.8539], ["O", 0.3104, 0.9727, 0.7494], ["Ti", 0.6158, 0.8902, 0.7712], ["O", 0.6448, 0.8216, 0.9648], ["Ti", 0.0237, 0.1901, 0.9313], ["Ti", 0.4694, 0.2659, 0.8345], ["O", 0.7278, 0.5497, 0.8639], ["O", 0.5861, 0.2636, 0.7629], ["O", 0.9128, 0.5371, 0.6882], ["O", 0.3736, 0.3622, 0.7596], ["O", 0.3325, 0.8049, 0.8573], ["Ti", 0.998, 0.8121, 0.8169], ["O", 0.3655, 0.5962, 0.871], ["O", 0.809, 0.0607, 0.6932], ["O", 0.9764, 0.3352, 0.6868], ["O", 0.1029, 0.4225, 0.8503], ["N", 0.5019, 0.6891, 0.7597], ["Ti", 0.8383, 0.6175, 0.7148], ["O", 0.8202, 0.677, 0.6396], ["O", 0.1837, 0.6487, 0.7038], ["O", 0.1499, 0.8321, 0.9644], ["O", 0.458, 0.9054, 0.9115], ["O", 0.677, 0.3493, 0.6389], ["O", 0.6645, 0.8925, 0.8659], ["Mg", 0.5053, 0.144, 0.9416], ["Ti", 0.9867, 0.1773, 0.6632], ["Ti", 0.1867, 0.8118, 0.7247], ["O", 0.592, 0.4255, 0.809], ["Ti", 0.4867, 0.8264, 0.9442], ["O", 0.9982, 0.5135, 0.9625], ["Ti", 0.3385, 0.3424, 0.9431], ["Ti", 0.4843, 0.8185, 0.6639], ["O", 0.6123, 0.0493, 0.7508], ["Ti", 0.4976, 0.7993, 0.8818], ["Mg", 0.1187, 0.6704, 0.6626]]}, "structure_after_r2scan": {"lattice_angstrom": [[9.228, 5.328, 0.0], [-9.228, 5.328, 0.0], [0.0, 0.0, 45.376]], "sites_fractional": [["Si", 0.997, 0.4971, 0.6029], ["Si", 0.1648, 0.8334, 0.604], ["Si", 0.9993, 0.0004, 0.6043], ["Si", 0.1628, 0.3285, 0.6044], ["Si", 0.3297, 0.6656, 0.6042], ["Si", 0.3393, 0.1678, 0.6059], ["Si", 0.5009, 0.4982, 0.6032], ["Si", 0.6619, 0.8268, 0.6037], ["Si", 0.5009, 0.9941, 0.6051], ["Si", 0.667, 0.3349, 0.6036], ["Si", 0.8311, 0.6668, 0.6036], ["Si", 0.8321, 0.168, 0.6038], ["C", 0.1644, 0.6653, 0.5903], ["C", 0.3353, 0.9989, 0.5912], ["C", 0.1689, 0.1654, 0.5909], ["C", 0.3309, 0.4978, 0.5917], ["C", 0.4976, 0.829, 0.5897], ["C", 0.5007, 0.3327, 0.5898], ["C", 0.6653, 0.665, 0.5891], ["C", 0.8304, 0.9986, 0.5914], ["C", 0.6649, 0.1655, 0.591], ["C", 0.8325, 0.5004, 0.5898], ["C", 0.9981, 0.8339, 0.5903], ["C", 0.9991, 0.3315, 0.5896], ["Si", 0.1664, 0.6666, 0.5486], ["Si", 0.334, 0.0001, 0.5492], ["Si", 0.1674, 0.1663, 0.549], ["Si", 0.3327, 0.4995, 0.549], ["Si", 0.4992, 0.8323, 0.5484], ["Si", 0.5, 0.3328, 0.5485], ["Si", 0.6664, 0.6664, 0.5481], ["Si", 0.8326, 0.9996, 0.5489], ["Si", 0.666, 0.1662, 0.5488], ["Si", 0.8329, 0.5002, 0.5483], ["Si", 0.9995, 0.8336, 0.5487], ["Si", 0.9999, 0.3328, 0.5483], ["C", 0.1667, 0.5, 0.5347], ["C", 0.3333, 0.8333, 0.5347], ["C", 0.1667, 1.0, 0.5347], ["C", 0.3333, 0.3333, 0.5347], ["C", 0.5, 0.6667, 0.5347], ["C", 0.5, 0.1667, 0.5347], ["C", 0.6667, 0.5, 0.5347], ["C", 0.8333, 0.8333, 0.5347], ["C", 0.6667, 1.0, 0.5347], ["C", 0.8333, 0.3333, 0.5347], ["C", 0.0, 0.6667, 0.5347], ["C", 0.0, 0.1667, 0.5347], ["Si", 0.1667, 0.5, 0.493], ["Si", 0.3333, 0.8333, 0.493], ["Si", 0.1667, 1.0, 0.493], ["Si", 0.3333, 0.3333, 0.493], ["Si", 0.5, 0.6667, 0.493], ["Si", 0.5, 0.1667, 0.493], ["Si", 0.6667, 0.5, 0.493], ["Si", 0.8333, 0.8333, 0.493], ["Si", 0.6667, 1.0, 0.493], ["Si", 0.8333, 0.3333, 0.493], ["Si", 0.0, 0.6667, 0.493], ["Si", 0.0, 0.1667, 0.493], ["C", 0.1667, 0.6667, 0.4791], ["C", 0.3333, 0.0, 0.4791], ["C", 0.1667, 0.1667, 0.4791], ["C", 0.3333, 0.5, 0.4791], ["C", 0.5, 0.8333, 0.4791], ["C", 0.5, 0.3333, 0.4791], ["C", 0.6667, 0.6667, 0.4791], ["C", 0.8333, 0.0, 0.4791], ["C", 0.6667, 0.1667, 0.4791], ["C", 0.8333, 0.5, 0.4791], ["C", 0.0, 0.8333, 0.4791], ["C", 0.0, 0.3333, 0.4791], ["Si", 0.1667, 0.6667, 0.4375], ["Si", 0.3333, 0.0, 0.4375], ["Si", 0.1667, 0.1667, 0.4375], ["Si", 0.3333, 0.5, 0.4375], ["Si", 0.5, 0.8333, 0.4375], ["Si", 0.5, 0.3333, 0.4375], ["Si", 0.6667, 0.6667, 0.4375], ["Si", 0.8333, 0.0, 0.4375], ["Si", 0.6667, 0.1667, 0.4375], ["Si", 0.8333, 0.5, 0.4375], ["Si", 0.0, 0.8333, 0.4375], ["Si", 0.0, 0.3333, 0.4375], ["C", 1.0, 0.5, 0.4237], ["C", 0.1667, 0.8333, 0.4237], ["C", 0.0, 0.0, 0.4237], ["C", 0.1667, 0.3333, 0.4237], ["C", 0.3333, 0.6667, 0.4237], ["C", 0.3333, 0.1667, 0.4237], ["C", 0.5, 0.5, 0.4237], ["C", 0.6667, 0.8333, 0.4237], ["C", 0.5, 1.0, 0.4237], ["C", 0.6667, 0.3333, 0.4237], ["C", 0.8333, 0.6667, 0.4237], ["C", 0.8333, 0.1667, 0.4237], ["Si", 1.0, 0.5, 0.382], ["Si", 0.1667, 0.8333, 0.382], ["Si", 0.0, 0.0, 0.382], ["Si", 0.1667, 0.3333, 0.382], ["Si", 0.3333, 0.6667, 0.382], ["Si", 0.3333, 0.1667, 0.382], ["Si", 0.5, 0.5, 0.382], ["Si", 0.6667, 0.8333, 0.382], ["Si", 0.5, 1.0, 0.382], ["Si", 0.6667, 0.3333, 0.382], ["Si", 0.8333, 0.6667, 0.382], ["Si", 0.8333, 0.1667, 0.382], ["C", 0.1667, 0.6667, 0.3681], ["C", 0.3333, 0.0, 0.3681], ["C", 0.1667, 0.1667, 0.3681], ["C", 0.3333, 0.5, 0.3681], ["C", 0.5, 0.8333, 0.3681], ["C", 0.5, 0.3333, 0.3681], ["C", 0.6667, 0.6667, 0.3681], ["C", 0.8333, 0.0, 0.3681], ["C", 0.6667, 0.1667, 0.3681], ["C", 0.8333, 0.5, 0.3681], ["C", 0.0, 0.8333, 0.3681], ["C", 0.0, 0.3333, 0.3681], ["H", 0.1667, 0.6667, 0.3445], ["H", 0.3333, 0.0, 0.3445], ["H", 0.1667, 0.1667, 0.3445], ["H", 0.3333, 0.5, 0.3445], ["H", 0.5, 0.8333, 0.3445], ["H", 0.5, 0.3333, 0.3445], ["H", 0.6667, 0.6667, 0.3445], ["H", 0.8333, 0.0, 0.3445], ["H", 0.6667, 0.1667, 0.3445], ["H", 0.8333, 0.5, 0.3445], ["H", 0.0, 0.8333, 0.3445], ["H", 0.0, 0.3333, 0.3445], ["Si", 0.0002, 0.4999, 0.9998], ["Si", 0.1624, 0.8323, 0.9996], ["Si", 0.0031, 0.0019, 1.0], ["Si", 0.1688, 0.332, 0.0], ["Si", 0.331, 0.6693, 0.9993], ["Si", 0.3371, 0.1689, 0.0001], ["Si", 0.5027, 0.5039, 0.0009], ["Si", 0.668, 0.8369, 0.001], ["Si", 0.5018, 0.9991, 0.0006], ["Si", 0.6718, 0.3342, 0.9994], ["Si", 0.8317, 0.6713, 0.9981], ["Si", 0.8353, 0.1684, 0.9997], ["C", 0.1648, 0.6671, 0.0136], ["C", 0.3331, 0.9996, 0.0127], ["C", 0.1697, 0.1665, 0.0141], ["C", 0.3338, 0.5027, 0.0132], ["C", 0.499, 0.833, 0.0144], ["C", 0.5037, 0.3357, 0.0135], ["C", 0.6672, 0.6693, 0.0141], ["C", 0.8365, 0.0028, 0.0136], ["C", 0.6679, 0.1665, 0.014], ["C", 0.8351, 0.5036, 0.0126], ["C", 0.999, 0.8343, 0.0136], ["C", 0.0021, 0.3349, 0.0134], ["Si", 0.1661, 0.6665, 0.0554], ["Si", 0.3329, 0.9998, 0.0551], ["Si", 0.1672, 0.1663, 0.0555], ["Si", 0.3333, 0.5008, 0.0552], ["Si", 0.4994, 0.8329, 0.0557], ["Si", 0.5008, 0.3336, 0.0553], ["Si", 0.6669, 0.667, 0.0555], ["Si", 0.834, 0.0006, 0.0553], ["Si", 0.6669, 0.1664, 0.0554], ["Si", 0.8337, 0.501, 0.0549], ["Si", 0.9994, 0.8331, 0.0552], ["Si", 0.0004, 0.3337, 0.0553], ["C", 0.1667, 0.5, 0.0692], ["C", 0.3333, 0.8333, 0.0692], ["C", 0.1667, 1.0, 0.0692], ["C", 0.3333, 0.3333, 0.0692], ["C", 0.5, 0.6667, 0.0692], ["C", 0.5, 0.1667, 0.0692], ["C", 0.6667, 0.5, 0.0692], ["C", 0.8333, 0.8333, 0.0692], ["C", 0.6667, 1.0, 0.0692], ["C", 0.8333, 0.3333, 0.0692], ["C", 0.0, 0.6667, 0.0692], ["C", 0.0, 0.1667, 0.0692], ["Si", 0.1667, 0.5, 0.111], ["Si", 0.3333, 0.8333, 0.111], ["Si", 0.1667, 1.0, 0.111], ["Si", 0.3333, 0.3333, 0.111], ["Si", 0.5, 0.6667, 0.111], ["Si", 0.5, 0.1667, 0.111], ["Si", 0.6667, 0.5, 0.111], ["Si", 0.8333, 0.8333, 0.111], ["Si", 0.6667, 1.0, 0.111], ["Si", 0.8333, 0.3333, 0.111], ["Si", 0.0, 0.6667, 0.111], ["Si", 0.0, 0.1667, 0.111], ["C", 0.1667, 0.6667, 0.1249], ["C", 0.3333, 0.0, 0.1249], ["C", 0.1667, 0.1667, 0.1249], ["C", 0.3333, 0.5, 0.1249], ["C", 0.5, 0.8333, 0.1249], ["C", 0.5, 0.3333, 0.1249], ["C", 0.6667, 0.6667, 0.1249], ["C", 0.8333, 0.0, 0.1249], ["C", 0.6667, 0.1667, 0.1249], ["C", 0.8333, 0.5, 0.1249], ["C", 0.0, 0.8333, 0.1249], ["C", 0.0, 0.3333, 0.1249], ["Si", 0.1667, 0.6667, 0.1665], ["Si", 0.3333, 0.0, 0.1665], ["Si", 0.1667, 0.1667, 0.1665], ["Si", 0.3333, 0.5, 0.1665], ["Si", 0.5, 0.8333, 0.1665], ["Si", 0.5, 0.3333, 0.1665], ["Si", 0.6667, 0.6667, 0.1665], ["Si", 0.8333, 0.0, 0.1665], ["Si", 0.6667, 0.1667, 0.1665], ["Si", 0.8333, 0.5, 0.1665], ["Si", 0.0, 0.8333, 0.1665], ["Si", 0.0, 0.3333, 0.1665], ["C", 1.0, 0.5, 0.1802], ["C", 0.1667, 0.8333, 0.1802], ["C", 0.0, 0.0, 0.1802], ["C", 0.1667, 0.3333, 0.1802], ["C", 0.3333, 0.6667, 0.1802], ["C", 0.3333, 0.1667, 0.1802], ["C", 0.5, 0.5, 0.1802], ["C", 0.6667, 0.8333, 0.1802], ["C", 0.5, 1.0, 0.1802], ["C", 0.6667, 0.3333, 0.1802], ["C", 0.8333, 0.6667, 0.1802], ["C", 0.8333, 0.1667, 0.1802], ["Si", 1.0, 0.5, 0.222], ["Si", 0.1667, 0.8333, 0.222], ["Si", 0.0, 0.0, 0.222], ["Si", 0.1667, 0.3333, 0.222], ["Si", 0.3333, 0.6667, 0.222], ["Si", 0.3333, 0.1667, 0.222], ["Si", 0.5, 0.5, 0.222], ["Si", 0.6667, 0.8333, 0.222], ["Si", 0.5, 1.0, 0.222], ["Si", 0.6667, 0.3333, 0.222], ["Si", 0.8333, 0.6667, 0.222], ["Si", 0.8333, 0.1667, 0.222], ["C", 0.1667, 0.6667, 0.2359], ["C", 0.3333, 0.0, 0.2359], ["C", 0.1667, 0.1667, 0.2359], ["C", 0.3333, 0.5, 0.2359], ["C", 0.5, 0.8333, 0.2359], ["C", 0.5, 0.3333, 0.2359], ["C", 0.6667, 0.6667, 0.2359], ["C", 0.8333, 0.0, 0.2359], ["C", 0.6667, 0.1667, 0.2359], ["C", 0.8333, 0.5, 0.2359], ["C", 0.0, 0.8333, 0.2359], ["C", 0.0, 0.3333, 0.2359], ["H", 0.1667, 0.6667, 0.2594], ["H", 0.3333, 0.0, 0.2594], ["H", 0.1667, 0.1667, 0.2594], ["H", 0.3333, 0.5, 0.2594], ["H", 0.5, 0.8333, 0.2594], ["H", 0.5, 0.3333, 0.2594], ["H", 0.6667, 0.6667, 0.2594], ["H", 0.8333, 0.0, 0.2594], ["H", 0.6667, 0.1667, 0.2594], ["H", 0.8333, 0.5, 0.2594], ["H", 0.0, 0.8333, 0.2594], ["H", 0.0, 0.3333, 0.2594], ["O", 0.8417, 0.1835, 0.6407], ["O", 0.4377, 0.8736, 0.6965], ["O", 0.5586, 0.7039, 0.69], ["Ti", 0.66, 0.6359, 0.6633], ["O", 0.1696, 0.7347, 0.8061], ["N", 0.9825, 0.9898, 0.9092], ["Ti", 0.0899, 0.441, 0.7189], ["Ti", 0.1475, 0.6572, 0.9404], ["O", 0.7509, 0.845, 0.7376], ["Ti", 0.5035, 0.2833, 0.6708], ["Ti", 0.9114, 0.0176, 0.7222], ["N", 0.8212, 0.6876, 0.9604], ["Ti", 0.8414, 0.3074, 0.9338], ["Ti", 0.2395, 0.2012, 0.7261], ["N", 0.3218, 0.6877, 0.9608], ["O", 0.14, 0.2592, 0.7907], ["O", 0.7054, 0.5273, 0.7446], ["Ti", 0.1531, 0.2531, 0.83], ["Ti", 0.8277, 0.3445, 0.6668], ["Ti", 0.4802, 0.0259, 0.7719], ["N", 0.3611, 0.175, 0.6438], ["O", 0.8913, 0.3731, 0.7983], ["O", 0.9114, 0.1307, 0.7524], ["Mg", 0.8927, 0.9247, 0.8671], ["O", 0.9791, 0.7994, 0.8546], ["Ti", 0.664, 0.3404, 0.887], ["O", 0.5035, 0.993, 0.9641], ["N", 0.041, 0.6926, 0.7444], ["O", 0.6423, 0.8004, 0.6401], ["O", 0.2376, 0.2623, 0.9105], ["O", 0.8149, 0.7089, 0.905], ["Ti", 0.2124, 0.5535, 0.8691], ["O", 0.8185, 0.7199, 0.7007], ["Mg", 0.6261, 0.0468, 0.7062], ["O", 0.4683, 0.2227, 0.8753], ["O", 0.0021, 0.0153, 0.6409], ["O", 0.5871, 0.4772, 0.6902], ["O", 0.3321, 0.2749, 0.8383], ["O", 0.0139, 0.0045, 0.9636], ["O", 0.2125, 0.3637, 0.7255], ["O", 0.1809, 0.5409, 0.7626], ["O", 0.5149, 0.9712, 0.6407], ["O", 0.4689, 0.8472, 0.7912], ["O", 0.6818, 0.3235, 0.9637], ["O", 0.0828, 0.113, 0.6939], ["Ti", 0.9244, 0.6343, 0.883], ["Ti", 0.5735, 0.377, 0.7685], ["Mg", 0.3905, 0.3622, 0.8801], ["O", 0.1467, 0.8502, 0.6944], ["O", 0.9232, 0.4133, 0.741], ["O", 0.6653, 0.2024, 0.9131], ["Ti", 0.0266, 0.5536, 0.773], ["O", 0.7859, 0.9259, 0.7935], ["Mg", 0.1735, 0.0009, 0.6643], ["O", 0.6605, 0.2319, 0.6885], ["O", 0.8461, 0.1806, 0.9637], ["O", 0.0674, 0.7493, 0.9126], ["O", 0.3257, 0.6752, 0.6412], ["O", 0.8535, 0.4627, 0.9081], ["O", 0.0903, 0.0521, 0.7469], ["O", 0.5596, 0.4235, 0.9126], ["Ti", 0.6222, 0.6489, 0.724], ["Ti", 0.9759, 0.8409, 0.9348], ["O", 0.1384, 0.307, 0.6406], ["O", 0.5034, 0.503, 0.9641], ["Ti", 0.9857, 0.0505, 0.7864], ["O", 0.6872, 0.2677, 0.8479], ["O", 0.5573, 0.6956, 0.9193], ["O", 0.3573, 0.183, 0.963], ["O", 0.9864, 0.489, 0.6388], ["Mg", 0.805, 0.2324, 0.7638], ["O", 0.1682, 0.5725, 0.9064], ["Ti", 0.3524, 0.8423, 0.8207], ["O", 0.9985, 0.0757, 0.8325], ["Ti", 0.665, 0.6087, 0.9319], ["O", 0.5146, 0.4969, 0.6392], ["N", 0.4144, 0.0406, 0.8144], ["O", 0.0406, 0.9166, 0.7942], ["Ti", 0.8306, 0.4425, 0.8294], ["N", 0.1824, 0.3152, 0.9627], ["O", 0.1561, 0.8335, 0.6394], ["Mg", 0.308, 0.4542, 0.7645], ["O", 0.8808, 0.6029, 0.802], ["O", 0.9542, 0.2576, 0.9132], ["O", 0.3688, 0.1885, 0.7026], ["O", 0.998, 0.5536, 0.8529], ["O", 0.3334, 0.951, 0.7483], ["Ti", 0.6298, 0.8402, 0.7693], ["O", 0.6616, 0.8454, 0.9653], ["Ti", 0.0372, 0.1555, 0.93], ["Ti", 0.4843, 0.2196, 0.8343], ["O", 0.7455, 0.5139, 0.8625], ["O", 0.6062, 0.2263, 0.7627], ["O", 0.899, 0.5192, 0.6872], ["O", 0.3883, 0.3135, 0.7582], ["O", 0.3488, 0.7481, 0.8551], ["Ti", 0.0188, 0.7728, 0.8169], ["O", 0.381, 0.5464, 0.8749], ["O", 0.8104, 0.0432, 0.6934], ["O", 0.9828, 0.321, 0.6879], ["O", 0.1232, 0.3866, 0.8486], ["N", 0.5184, 0.6398, 0.7577], ["Ti", 0.8729, 0.6051, 0.7199], ["O", 0.8161, 0.668, 0.6396], ["O", 0.1856, 0.6159, 0.7014], ["O", 0.1414, 0.817, 0.9633], ["O", 0.4809, 0.8759, 0.9073], ["O", 0.6755, 0.3412, 0.6402], ["O", 0.6796, 0.8411, 0.8644], ["Mg", 0.5171, 0.1599, 0.9435], ["Ti", 0.994, 0.1687, 0.6631], ["Ti", 0.2218, 0.7964, 0.7212], ["O", 0.5953, 0.38, 0.8086], ["Ti", 0.5037, 0.8253, 0.9439], ["O", 0.0048, 0.4992, 0.9622], ["Ti", 0.3398, 0.3371, 0.9445], ["Ti", 0.4807, 0.8084, 0.6633], ["O", 0.6262, 0.0085, 0.7507], ["Ti", 0.5178, 0.7561, 0.8825], ["Mg", 0.0959, 0.6622, 0.6642]]}, "definitions": "The barrier for holes is the channel's valence edge less the insulator's, and that for electrons is the insulator's conduction edge less the channel's. By our own rule, the glass's valence edge passes over one filled level for every 20 anions, which in oxides usually puts it 0.2 to 0.7 eV under the highest, and with nitrogen can put it further. Its conduction edge passes over up to as many empty levels that are spread over fewer than ten atoms.", "run_times": ["r²SCAN and HSE06 on the channel's crystal (8 atoms): 8 s on 16 vCPUs (Intel Xeon).", "melt, quench and vibrations of the glass with PET-MAD, 6 runs (109 atoms): 1,900 to 3,151 s each on 4 vCPUs (AMD EPYC).", "r²SCAN relaxation of the glass in the DFT code, 6 runs (109 atoms): 133 to 521 s each on 16 vCPUs (AMD EPYC, Intel Xeon).", "levels of the glass in the DFT code, once with HSE06 and twice with dielectric-dependent PBE0, 6 runs (109 atoms): 459 to 839 s each on 16 vCPUs (AMD EPYC, Intel Xeon).", "melt and quench of the insulator on the channel with PET-MAD, 10 runs (288 atoms): 642 to 1,975 s each on 16 vCPUs (AMD EPYC, Intel Xeon).", "r²SCAN relaxation of the stack in the DFT code, 10 runs (384 atoms): 192 to 685 s each on 16 vCPUs (AMD EPYC, Intel Xeon)."]}